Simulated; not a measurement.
{"formula": "NaTlIn2Br4", "space_group": "P2/m", "property": "effective masses", "method": {"name": "r²SCAN+rVV10 without spin–orbit coupling or phonons, as the bare bands' conductivity masses, averaged over each edge's carriers at 300 K", "program": "Our DFT code and BoltzTraP2 26.3.1", "known_error": "Without spin–orbit coupling, masses in compounds of Tl, Pb, Bi, Po or At can be far off, and in our tests on two lead chalcogenides were about four times the measured ones or more."}, "notes": ["A carrier's mass is the harmonic mean over directions.", "The distance to the next band is the least at one k-point, among the states within 0.1 eV of the edge.", "Spin–orbit coupling on its heavy atoms can change the masses markedly.", "Coordinates of k are in the reciprocal axes of the conventional cell.", "The remaining notes are on the crystal's structure and ground state.", "Without spin–orbit coupling, the gap in r²SCAN+rVV10 of a halide of Tl or Pb is typically about 10% too narrow.", "With spin–orbit coupling a gap in r²SCAN+rVV10 is usually too narrow, so it needn't be nearer the real one than the gap without."], "values": {"electron_mass_mₑ": 0.41, "electron_masses_by_direction_mₑ": {"at 7° from [101]": 0.39, "at 6° from [10−1]": 0.41, "along b": 0.42}, "electron_density_of_states_mass_mₑ": 0.61, "effective_density_of_conduction_states_at_300_K_per_cm3": 1.2e+19, "conduction_bottom_at": "zone-boundary point k = (0.5, 0.5, −0.5)", "distance_to_the_next_conduction_band_eV": 0.0, "hole_mass_mₑ": 0.34, "hole_masses_by_direction_mₑ": {"at 14° from the normal to the bc plane": 0.3, "along b": 0.35, "at 14° from c": 0.36}, "hole_density_of_states_mass_mₑ": 0.33, "effective_density_of_valence_states_at_300_K_per_cm3": 4.8e+18, "valence_top_at": "Γ", "distance_to_the_next_valence_band_eV": 1.89}, "structure": {"cell": {"a": 7.903, "b": 4.468, "c": 7.944, "beta": 108.52}, "sites": [["Na", "1a", 0, 0, 0], ["Tl", "1e", 0.5, 0.5, 0], ["In", "1f", 0, 0.5, 0.5], ["In", "1g", 0.5, 0, 0.5], ["Br", "2m", 0.2347, 0, 0.7614], ["Br", "2n", 0.2268, 0.5, 0.2287]], "relaxed_in": "r²SCAN+rVV10", "starting_structure": "a calculated one from the Alexandria database"}, "ground_state": {"method": "r²SCAN+rVV10", "program": "our DFT code", "energy_above_hull_meV_per_atom": 67, "magnetic_order": "none"}, "repeats": [{"of": "a calculation of effective masses", "report": ["Carrier masses, on the structure that our DFT code relaxed, by BoltzTraP2 on VASP's bands in r²SCAN+rVV10 without spin–orbit coupling, whose gap is 1.49 eV. They are averaged over the carriers in all of a band edge's valleys at 300 K, with one relaxation time. Below, k is in the reciprocal axes of the conventional cell.", "Electrons, whose edge lies at the zone-boundary point k = (0.5, 0.5, −0.5): 0.39 mₑ at 7° from [101], 0.41 at 7° from [10−1] and 0.42 along b, with a harmonic mean of 0.41. Their density-of-states mass, with all bands and valleys, is 0.61 mₑ. At the edge's own wavevector, the next band lies 0.01 eV higher. Among the states within 0.1 eV of the edge, that vertical distance falls to zero.", "Holes, whose edge lies at Γ: 0.31 mₑ at 14° from the normal to the bc plane, 0.35 along b and 0.36 at 14° from c, with a harmonic mean of 0.34. Their density-of-states mass, with all bands and valleys, is 0.33 mₑ. At the edge's own wavevector, the next band lies 2.11 eV lower. Among the states within 0.1 eV of the edge, that vertical distance falls to about 1.89 eV.", "Each run chooses its own uniform k-mesh, which here has 224 points, so part of any difference from another run may be the mesh's."], "run_times": {"this_calculation": ["BoltzTraP2, band interpolation and Boltzmann transport (8 atoms, 3 bands, 596 irreducible k-points): 23 s on 4 vCPUs (AMD EPYC)."]}}], "run_times": {"this_property": ["Our DFT code, r²SCAN+rVV10 single point with band energies, 6 runs (8 atoms, 32 k-points): from 4 s (bands at 103 k-points) to 22 s (bands at 320 k-points) on 16 vCPUs, summing to 70 s.", "BoltzTraP2, band interpolation and Boltzmann transport (8 atoms, 3 bands, 596 irreducible k-points): 26 s on 4 vCPUs (AMD EPYC).", "Together these used 20 vCPU-minutes."]}}